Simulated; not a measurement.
{"formula": "Nb3InC", "space_group": "Cmcm", "property": "orbital make-up of the electronic states", "method": {"name": "r²SCAN, with Löwdin's projections of the states", "program": "our DFT code", "known_error": "In our tests on 61 crystals, our DFT code and VASP agreed within 0.05 eV on a centre and 1 point on a share nine times in ten, but another choice of orbitals often changes a share by 10 to 60% of itself, and typically moves a centre by 0.1 eV, or by 0.3 for an early metal's d and 0.7 for a metal's p."}, "notes": ["Our DFT code projects the states on free atoms' orbitals, made orthogonal by Löwdin's method, and our own script averages over energy, so counts and shares are approximate.", "A shell's centre is the mean energy of the middle 80% of its filled states, over all its element's atoms, and its marks are the means around their 10% and 90% points. Its count includes its share of the bonds, so a formally empty shell has one too.", "Energies are from the Fermi level, and states are counted down to −17 eV. A shell may have gaps between its marks, so its centre is a mean and needn't be a level. Weight in a distant band can pull a mark far out, and the centre too.", "Densities of states are of both spins, and are converged to about 5%, except beside narrow peaks and in dips. Those at the Fermi level are averaged over about 0.1 eV, so beside a steep edge they take in its tail.", "The rest of the states lies in shells that aren't named, such as most elements' outer s, or in no orbital, as between the atoms. Most metals' empty p shells aren't projected on, so their neighbours' counts and shares take in part of that weight.", "These states are calculated without spin–orbit coupling, which would split In 5p."], "values": {"filled_shells": {"Nb 4d": {"electrons_per_atom": 4.1, "centre_eV": -2.6, "lower_mark_eV": -6.5, "upper_mark_eV": -0.6}, "In 5s": {"electrons_per_atom": 1.0, "centre_eV": -6.49, "lower_mark_eV": -7.9, "upper_mark_eV": -3.4}, "In 5p": {"electrons_per_atom": 2.3, "centre_eV": -2.73, "lower_mark_eV": -5.9, "upper_mark_eV": -1.0}, "C 2p": {"electrons_per_atom": 3.1, "centre_eV": -4.53, "lower_mark_eV": -5.7, "upper_mark_eV": -2.9}}, "states_at_the_fermi_level_per_eV_per_atom": 0.52, "mean_states_per_eV_per_atom_in_ranges_from_the_fermi_level": {"−1.5 to 0 eV": 0.58, "−0.3 to 0 eV": 0.42, "0 to 0.3 eV": 0.57, "0 to 1.5 eV": 0.7}, "shares_at_the_fermi_level_percent": {"Nb 4d": 89, "In 5p": 5, "C 2p": 2, "In 5s": 1, "the rest": 4}, "states_at_the_fermi_level_per_eV_per_atom_of_its_element": {"Nb 4d": 0.76, "In 5s": 0.02, "In 5p": 0.12, "C 2p": 0.049}}, "structure": {"cell": {"a": 3.215, "b": 11.51, "c": 8.847}, "sites": [["Nb", "4c", 0, 0.031, 0.25], ["Nb", "8f", 0, 0.3784, 0.0331], ["In", "4c", 0, 0.746, 0.25], ["C", "4a", 0, 0, 0]], "relaxed_in": "r²SCAN", "starting_structure": "a calculated one from the Alexandria database"}, "ground_state": {"method": "r²SCAN", "program": "our DFT code", "energy_above_hull_meV_per_atom": 57, "magnetic_order": "none"}, "notes_on_the_results": {"notes": ["Within 1.5 eV of the Fermi level the density of states, per eV and atom and averaged over about 0.1 eV, is highest (0.94) at the upper end of that range. Within 1.5 eV of the Fermi level it is lowest (0.39) at −0.20 eV."]}, "run_times": {"this_property": ["Our DFT code, r²SCAN single point with density of states (10 atoms, 484 k-points, 3,528-point k-mesh for the density of states): 45 s on 16 vCPUs (AMD EPYC)."]}}